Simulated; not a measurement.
{"formula": "(H3O)In(HPO3)2", "space_group": "P6_3mc", "property": "Bader charges", "method": {"name": "r²SCAN+rVV10, with Bader's analysis of the density", "program": "our DFT code", "known_error": "In our tests on over 100 crystals, our DFT code's and VASP's mean charges of an element differed by 0.01 e in the median, and by about 0.3 e at most, in perchlorates, where our DFT code's match a calculation with all the electrons."}, "notes": ["Sites are numbered by element in the order of the structure's list, and are given only where an element's atoms differ by 0.05 e or more.", "A Bader charge is not an oxidation state: in a salt it's usually smaller, and in an alloy it also counts how the atoms share the space.", "Our own script averages the atoms' charges, and gives any maximum of the density on a bond between two like atoms of a non-metal or metalloid to those atoms.", "The remaining notes are on the crystal's structure and ground state.", "The gap in r²SCAN+rVV10 is typically 20 to 30% too narrow, by our tests."], "caution": "The crystal's structure or ground state is in some doubt; see the notes after the results.", "structure": {"cell": {"a": 5.52, "c": 12.239}, "sites": [["In", "2b", "1/3", "2/3", 0], ["H", "2a", 0, 0, 0.0477], ["H", "2b", "1/3", "2/3", 0.7421], ["H", "6c", 0.2346, 0.7654, 0.3335], ["P", "2a", 0, 0, 0.4336], ["P", "2b", "1/3", "2/3", 0.6285], ["O", "2b", "1/3", "2/3", 0.3091], ["O", "6c", 0.1515, 0.8485, 0.8916], ["O", "6c", 0.4858, 0.5142, 0.5941]], "relaxed_in": "r²SCAN+rVV10", "starting_structure": "a measured one from the Crystallography Open Database"}, "values": {"mean_charges_e": {"In": 2.15, "H": 0.18, "P": 3.67, "O": -1.49}, "charges_of_unlike_sites_e": {"H1": -0.55, "H2": -0.59, "H3": 0.69, "P1": 3.64, "P2": 3.71, "O1": -1.21, "O2": -1.53, "O3": -1.54}, "mean_basin_volumes_Å3": {"In": 10.9, "H": 4.5, "P": 3.7, "O": 16.6}}, "ground_state": {"method": "r²SCAN+rVV10", "program": "our DFT code", "energy_above_hull_meV_per_atom": 55, "magnetic_order": "none"}, "notes_on_the_results": {"notes": ["The basins leave out 3% of the cell, where the density is under 0.001 electrons per bohr³.", "The remaining notes are on the crystal's structure and ground state.", "Its cell's c ends 7% shorter than in the measured structure from which it began. The calculation leaves out thermal and zero-point expansion."]}, "run_times": {"this_property": ["Our DFT code, r²SCAN+rVV10 single point with Bader charges (30 atoms, 147 k-points): 16 s on 16 vCPUs (AMD EPYC)."]}}